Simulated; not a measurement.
{"formula": "Li7NbO6", "space_group": "R3", "property": "vacancy", "of": {"defect": "Nb vacancy", "charge": 0}, "method": {"name": "r²SCAN supercell, relaxed in a fixed cell", "program": "dft", "known_error": "In 25 pure metals the vacancy's energy was 0.3 eV from the measured one on average and up to 1.1 eV off, and five vacancies other than O's in compounds with a gap were 0.2 to 1.1 eV too low; no alloy or metallic compound was checked, and of magnetic compounds only two oxides, whose O vacancies were 0.3 and 0.9 eV too high."}, "notes": ["Only the neutral defect was calculated, though in a crystal with a gap a charged one may cost less.", "The remaining notes are on the crystal's structure and ground state.", "In a wide-gap oxide of Ti, V, Nb, Ta, Mo or W, the gap in r²SCAN is typically 0 to 15% below the measured edge of absorption, by our tests."], "caution": "Some of these results are doubtful; see the notes after them.", "structure": {"cell": {"a": 5.516, "c": 14.576}, "sites": [["Li", "3a", 0, 0, 0], ["Li", "9b", 0.0065, 0.3886, 0.4619], ["Li", "9b", 0.0151, 0.7278, 0.5645], ["Nb", "3a", 0, 0, 0.3477], ["O", "9b", 0.0486, 0.6771, 0.095], ["O", "9b", 0.0549, 0.3531, 0.932]], "relaxed_in": "r²SCAN", "starting_structure": "a calculated one from the Materials Project"}, "values": {"formation_energy_with_its_atom_put_in_its_element_eV": null, "element_as": null, "change_of_net_moment_muB": null}, "ground_state": {"method": "r²SCAN", "program": "dft", "energy_above_hull_meV_per_atom": 39, "magnetic_order": "none"}, "notes_on_the_results": {"notes": ["Those differ slightly, which adds to the error of any difference between the runs, and can by itself fail a check.", "Its energy isn't settled. Of the 63 atoms over 5.0 Å away, it moves 1 by more than the 0.5 Å that is allowed. The largest such move is Li's 2.29 Å, so the supercell may be too small for it, or the crystal unstable. In a supercell of 112 atoms that repeats every 11.0 Å, the calculation gave 13.61 eV for the vacancy, against bcc Nb (space group Im-3m). The vacancy is set against the supercell relaxed without it, which lies 0.03 eV above the undistorted crystal. The cell's net moment changed by 1.00 μB. A lone vacancy's energy in this crystal may be very different, so nothing here counts as a value. A learned potential (PET-OMat) gave DFT its first guess. Eight further starting structures for DFT had a new bond or two between the vacancy's anions, or one anion moved into the empty site. One of the first kind gave the lowest form."]}, "run_times": {"this_property": ["The learned potential PET-OMat, relaxations of a supercell with a vacancy (111 atoms, 1 defect position): 1.8 min on 16 vCPUs (AMD EPYC).", "r²SCAN relaxation in a fixed cell, 21 runs (9 k-points): from 38 s (112 atoms, 7 steps) to 3.5 min (111 atoms, spin-polarised, 25 steps) on 16 vCPUs (AMD EPYC), summing to 40 min.", "r²SCAN single point, 23 runs: from 27 s (112 atoms, 16 k-points) to 87 s (111 atoms, 9 k-points, spin-polarised) on 16 vCPUs (AMD EPYC), summing to 20 min.", "r²SCAN single point, 2 runs (14 atoms): 9 s (72 k-points) and 11 s (128 k-points) on 4 vCPUs (AMD EPYC).", "r²SCAN single point, 2 runs (111 atoms, 9 k-points, spin-polarised): 3.1 to 3.9 min each on 16 vCPUs (AMD EPYC).", "Together these used 18 vCPU-hours.", "Its runs, timed or not, include those on the perfect crystal, but not any shared ones behind its element's energy."]}}